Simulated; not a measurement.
{"formula": "MnRhAu2", "space_group": "I-4m2", "property": "altermagnetism and spin splitting", "method": {"name": "r²SCAN", "program": "dft", "known_error": "Its classing of a given order agreed with a second analysis for all 137 antiferromagnets in our tests, so it is as sure as the calculated order and structure."}, "notes": ["The values leave out spin–orbit coupling.", "The remaining notes are on the crystal's structure and ground state.", "r²SCAN can give a metal moments that are too large, or that the real one lacks, and can choose the wrong order."], "values": {"is_altermagnet": false, "largest_spin_moment_within_a_sphere_μB": 4.17}, "structure": {"cell": {"a": 3.993, "c": 7.928}, "sites": [["Mn", "2a", 0, 0, 0], ["Rh", "2c", 0, 0.5, 0.25], ["Au", "2b", 0, 0, 0.5], ["Au", "2d", 0, 0.5, 0.75]], "relaxed_in": "r²SCAN", "starting_structure": "a calculated one from the Alexandria database"}, "ground_state": {"method": "r²SCAN", "program": "dft", "energy_above_hull_meV_per_atom": 43, "magnetic_order": "antiferromagnetic"}, "notes_on_the_results": {"notes": ["In the calculated order, spins are parallel out to 3.99 Å, and opposed in all of the Mn–Mn pairs at 4.87 Å and in none at 5.65 Å. The real crystal's pattern can be another.", "It isn't an altermagnet, since a translation takes one spin's atoms to the other's, which makes the two spins' bands the same at every k-point. None of the orders that were searched is one."]}}